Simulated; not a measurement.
{"material": "HfSi on InGaP₂(110)", "family": "semiconductors under one contact", "design": {"semiconductor": "InGaP2", "face": "(110)", "contact": "HfSi"}, "name": "HfSi on InGaP₂(110)", "semiconductor": "InGaP2", "semiconductor_face": "(110)", "contact": "HfSi", "contact_structure": "FeB type", "contact_space_group": "Pnma", "spin": "none, so any magnetic order is left out", "terminating_element": null, "segregated_element": null, "method": "Periodic cells of alternating semiconductor and contact, each with two interfaces and its own orientation of the contact, which takes the strain. The learned potential PET-MAD chose each cell's endings and arrangement. Our DFT code then relaxed all but the semiconductor's middle in r²SCAN (PAW, 480 eV). A barrier joins r²SCAN's Fermi level to the bulk's HSE06 band edges through the electrostatic potential in that middle, with spin–orbit coupling in the valence edge. It and the interface energy are means of the cell's two interfaces. The interface energy is against the bulk semiconductor and the strained contact, whose strain energy is the learned potential's, at the chemical potentials given, which are in the middle of any range that is left free, and against the pure element for any added atoms. That with no reservoir has each cell at the potentials that favour it least, of those that the two crystals allow with the difference between the two mixed elements held as given. A relaxation has settled once its forces are under 0.12 eV/Å and the next step promises under 0.03 eV, or once they are under 0.35 eV/Å and two steps have gained under 0.03 eV.", "check_against_measurements": {"summary": "The calculated electron barriers were compared with 84 published values, for cleanly laid metals and a few silicides on 16 semiconductors, and their difference between two semiconductors under one contact was 0.42 eV off (root mean square), or 0.38 eV without two partly finished cases. Diamond, SiC, GaN and ZnO were then set aside, as their barriers had been 0.6 to 1.2 eV off in separate checks of changing the contact, and on the other eleven it was 0.30 eV off, against 0.58 eV for predicting none, with barriers that were 0.16 eV too low on average, and nearly 0.4 eV on ZnS, ZnTe and CdTe. The difference between two contacts on one III–V crystal was worse than predicting none, and so was that between two nitrides or other such compounds on Si or Ge. On Ge, counting a later comparison, six of the seven contacts that were calculated under 0.35 eV measure 0.49 to 0.60. The ordered alloys, InAs, GaSb, AlSb, AlP, BP, BAs, BeTe, CdSe, the polar faces of CdS, compound contacts on any of these but Si and Ge, hole barriers, interface energies and the effect of changing the face are unchecked.", "properties": {"electron barrier": {"bar": "missed, with an error in a change of 0.42 eV, against a bar of 0.40 and 1.50 for predicting no change, once two partly finished cases are counted", "least_change_taken_as_resolved": "0.45 eV"}}, "failed": {"a barrier's change between two contacts on one III–V crystal": "an error in a change of 0.22 eV, against a bar of 0.40 and 0.17 for predicting no change", "a barrier's change between two nitrides or other such compounds on Si or Ge": "an error in a change of 0.36 eV, against a bar of 0.40 and 0.26 for predicting no change"}}, "notes": ["every interface is clean and at 0 K; the search lets the outer 3 to 4 Å of each crystal mix, which for a reactive metal can take up most or all of the contact, as that may be only 11 Å thick", "the search is short and can miss the lowest arrangement, and the barriers have no image lowering or band bending", "the k-mesh is shifted to leave out the zone's centre, so states at a band's very edge aren't sampled; a negative barrier means that the Fermi level lies in the band, and its size is rough", "VASP supplied the band edges' small steps from the k-mesh to the true extrema, and the spin–orbit shift", "the two mixed elements' chemical potentials differ as the energies of formation of InP and GaP do, or as nearly as the contact allows", "InGaP₂ is an ordered crystal, which stands for the alloy with equal parts"], "caution": "Some of these results are doubtful; see the notes after them.", "electron_barrier_eV": 0.5, "hole_barrier_eV": 1.23, "hse06_band_gap_eV": 1.73, "interface_energy_J_per_m2": 1.23, "interface_energy_with_no_reservoir_J_per_m2": 1.51, "values_are": "means over the cells", "cells_without_a_result": 0, "barrier_standard_error_eV": 0.14, "barrier_standard_error_is": "from the 0.14 eV by which such a contact's cells usually scatter", "chemical_potentials_against_the_elements_eV": {"In": -0.35, "Ga": -0.64, "P": -0.35, "Hf": -0.86, "Si": -0.86}, "cells": [{"contact_face": "(010)", "contact_strains_percent": [1.6, -5.9], "area_angstrom2": 68.6, "formula": "Ga18Hf34In19P39Si32", "electron_barrier_eV": 0.5, "hole_barrier_eV": 1.23, "interface_energy_J_per_m2": 1.23, "rough_electron_barriers_at_the_semiconductors_upper_and_lower_faces_from_the_field_in_its_middle_eV": [0.57, 0.43], "k_mesh": [4, 4, 1], "largest_force_eV_per_angstrom": 0.112, "relaxation_settled": true, "thickest_mixed_layer_angstrom": 1.7, "contact_atoms": 66, "contact_atoms_over_3.6_angstrom_from_the_semiconductors": 46, "structure_from_the_learned_potential": {"lattice_angstrom": [[4.002, 5.714, 0.0], [-8.004, 5.714, 0.0], [-0.563, -3.85, 40.958]], "species": ["Hf", "Hf", "Hf", "Si", "Si", "Si", "Si", "Hf", "Si", "Hf", "Hf", "Si", "Si", "Si", "Hf", "Hf", "P", "In", "P", "Hf", "Ga", "P", "P", "P", "Ga", "Ga", "P", "In", "In", "In", "P", "P", "Ga", "P", "Ga", "P", "Ga", "P", "P", "In", "P", "In", "P", "In", "Ga", "P", "Ga", "P", "Ga", "P", "P", "In", "P", "In", "P", "In", "Ga", "P", "Ga", "P", "Ga", "P", "P", "In", "P", "In", "P", "In", "Ga", "P", "Ga", "P", "Ga", "P", "P", "P", "P", "In", "In", "In", "Ga", "Ga", "Ga", "P", "P", "P", "P", "In", "In", "P", "In", "P", "Hf", "P", "Si", "Hf", "Hf", "Si", "Si", "Hf", "Hf", "Si", "Hf", "Si", "Si", "Hf", "Si", "Hf", "Si", "Hf", "Hf", "Hf", "Hf", "Hf", "Si", "Si", "Si", "Si", "Hf", "Hf", "Hf", "Hf", "Si", "Si", "Si", "Si", "Hf", "Hf", "Hf", "Hf", "Si", "Si", "Si", "Si", "Hf", "Hf", "Hf", "Hf", "Si", "Si", "Si", "Si"], "cartesian_positions_angstrom": [[-7.33, 6.685, -15.148], [1.69, 4.546, -15.091], [-2.278, 7.446, -15.104], [-0.827, 3.237, -15.078], [0.36, 6.814, -15.077], [-4.78, 6.193, -15.046], [-3.7, 9.609, -15.033], [-3.338, 3.873, -15.022], [0.503, 2.745, -13.214], [-0.781, 5.189, -13.267], [-1.818, 10.228, -13.185], [-4.328, 10.923, -13.16], [-3.372, 5.964, -13.17], [-0.539, 7.896, -13.09], [2.104, 7.295, -13.037], [-4.882, 8.136, -12.978], [1.62, 4.615, -12.303], [-3.028, 3.934, -11.501], [-3.126, 9.072, -11.264], [-0.02, 3.284, -10.636], [-0.202, 6.317, -10.751], [-6.048, 7.084, -10.364], [2.268, 6.968, -10.302], [-2.235, 7.453, -10.015], [-3.816, 11.122, -10.028], [-4.019, 5.84, -9.88], [0.014, 4.434, -8.23], [-5.972, 8.508, -8.074], [-1.988, 2.801, -8.069], [-1.98, 8.686, -7.86], [-4.022, 10.125, -7.902], [-3.955, 4.448, -7.94], [-4.002, 5.714, -6.003], [-2.001, 7.021, -6.003], [4.002, 5.714, -6.003], [-6.003, 7.021, -6.003], [0.0, 5.714, -6.003], [2.001, 7.021, -6.003], [-4.002, 4.406, -4.002], [-2.001, 8.57, -4.002], [-4.002, 10.119, -4.002], [2.001, 2.857, -4.002], [0.0, 4.406, -4.002], [-2.001, 2.857, -4.002], [-4.002, 5.714, -2.001], [-2.001, 7.021, -2.001], [4.002, 5.714, -2.001], [-6.003, 7.021, -2.001], [0.0, 5.714, -2.001], [2.001, 7.021, -2.001], [-4.002, 4.406, 0.0], [-2.001, 8.57, 0.0], [-4.002, 10.119, 0.0], [2.001, 2.857, 0.0], [0.0, 4.406, 0.0], [-2.001, 2.857, 0.0], [-4.002, 5.714, 2.001], [-2.001, 7.021, 2.001], [4.002, 5.714, 2.001], [-6.003, 7.021, 2.001], [0.0, 5.714, 2.001], [2.001, 7.021, 2.001], [-4.002, 4.406, 4.002], [-2.001, 8.57, 4.002], [-4.002, 10.119, 4.002], [2.001, 2.857, 4.002], [0.0, 4.406, 4.002], [-2.001, 2.857, 4.002], [-4.002, 5.714, 6.003], [-2.001, 7.021, 6.003], [4.002, 5.714, 6.003], [-6.003, 7.021, 6.003], [0.0, 5.714, 6.003], [2.001, 7.021, 6.003], [-4.028, 10.052, 7.977], [-0.005, 4.442, 8.001], [-3.993, 4.416, 8.009], [-2.008, 8.591, 7.977], [-6.05, 8.541, 8.002], [-1.977, 2.885, 8.014], [0.051, 5.876, 9.875], [-3.993, 11.281, 9.989], [-3.986, 5.706, 10.008], [2.144, 6.992, 9.975], [-6.073, 6.978, 9.989], [-2.015, 7.146, 10.105], [-3.5, 3.976, 11.751], [0.89, 2.615, 11.971], [-1.933, 9.15, 11.963], [-0.095, 4.988, 12.039], [1.706, 7.27, 12.465], [-3.97, 10.62, 12.486], [-2.435, 6.144, 12.614], [-4.876, 6.947, 12.806], [-1.33, 7.958, 14.394], [-6.867, 6.422, 14.412], [-3.879, 8.636, 14.444], [-0.303, 2.93, 14.486], [2.65, 5.207, 14.494], [0.094, 5.686, 14.517], [-2.878, 3.552, 14.522], [-4.254, 5.753, 14.577], [1.581, 3.539, 16.373], [-3.938, 10.524, 16.378], [0.082, 7.644, 16.39], [-5.415, 4.193, 16.381], [-5.052, 7.039, 16.382], [-2.406, 6.396, 16.394], [-1.059, 4.151, 16.418], [-1.376, 1.367, 16.46], [-6.867, 6.415, 18.297], [-2.868, 3.567, 18.31], [-3.887, 8.58, 18.288], [0.113, 5.724, 18.31], [2.646, 5.137, 18.308], [-1.352, 8.008, 18.3], [-0.219, 2.933, 18.312], [-4.24, 5.781, 18.281], [-1.392, 1.364, 20.191], [-5.39, 4.223, 20.194], [1.586, 3.52, 20.208], [-2.417, 6.379, 20.188], [-3.925, 10.501, 20.192], [0.076, 7.651, 20.202], [-5.042, 7.018, 20.18], [-1.049, 4.163, 20.2], [-6.861, 6.425, 22.069], [-2.861, 3.564, 22.099], [-3.889, 8.575, 22.084], [0.116, 5.72, 22.082], [2.649, 5.162, 22.088], [-1.355, 8.001, 22.094], [-0.241, 2.918, 22.086], [-4.227, 5.782, 22.084], [-1.386, 1.372, 23.999], [-5.392, 4.224, 23.972], [1.587, 3.511, 23.951], [-2.42, 6.379, 24.01], [-3.924, 10.512, 23.968], [0.074, 7.641, 23.994], [-5.058, 7.0, 23.965], [-1.024, 4.18, 23.98]]}, "structure_relaxed_in_r2scan": {"lattice_angstrom": [[4.002, 5.714, 0.0], [-8.004, 5.714, 0.0], [-0.567, -3.857, 41.059]], "species": ["Hf", "Hf", "Hf", "Si", "Si", "Si", "Si", "Hf", "Si", "Hf", "Hf", "Si", "Si", "Si", "Hf", "Hf", "P", "In", "P", "Hf", "Ga", "P", "P", "P", "Ga", "Ga", "P", "In", "In", "In", "P", "P", "Ga", "P", "Ga", "P", "Ga", "P", "P", "In", "P", "In", "P", "In", "Ga", "P", "Ga", "P", "Ga", "P", "P", "In", "P", "In", "P", "In", "Ga", "P", "Ga", "P", "Ga", "P", "P", "In", "P", "In", "P", "In", "Ga", "P", "Ga", "P", "Ga", "P", "P", "P", "P", "In", "In", "In", "Ga", "Ga", "Ga", "P", "P", "P", "P", "In", "In", "P", "In", "P", "Hf", "P", "Si", "Hf", "Hf", "Si", "Si", "Hf", "Hf", "Si", "Hf", "Si", "Si", "Hf", "Si", "Hf", "Si", "Hf", "Hf", "Hf", "Hf", "Hf", "Si", "Si", "Si", "Si", "Hf", "Hf", "Hf", "Hf", "Si", "Si", "Si", "Si", "Hf", "Hf", "Hf", "Hf", "Si", "Si", "Si", "Si", "Hf", "Hf", "Hf", "Hf", "Si", "Si", "Si", "Si"], "cartesian_positions_angstrom": [[-7.335, 6.688, -15.184], [1.695, 4.527, -15.11], [-2.274, 7.416, -15.122], [-0.843, 3.262, -15.108], [0.373, 6.804, -15.107], [-4.786, 6.206, -15.074], [-3.663, 9.603, -15.07], [-3.343, 3.888, -15.078], [0.515, 2.738, -13.227], [-0.756, 5.197, -13.256], [-1.819, 10.249, -13.148], [-4.299, 10.944, -13.19], [-3.377, 5.955, -13.192], [-0.523, 7.929, -13.117], [2.095, 7.32, -13.053], [-4.892, 8.153, -13.004], [1.674, 4.682, -12.317], [-2.985, 3.97, -11.518], [-3.148, 9.076, -11.245], [0.01, 3.325, -10.667], [-0.297, 6.312, -10.731], [-6.048, 7.074, -10.348], [2.255, 6.997, -10.303], [-2.311, 7.44, -9.982], [-3.829, 11.135, -10.031], [-4.045, 5.776, -9.879], [0.002, 4.422, -8.204], [-5.992, 8.488, -8.095], [-1.993, 2.782, -8.098], [-2.006, 8.686, -7.854], [-4.047, 10.124, -7.9], [-3.964, 4.423, -7.92], [-4.002, 5.714, -6.003], [-2.001, 7.021, -6.003], [4.002, 5.714, -6.003], [-6.003, 7.021, -6.003], [0.0, 5.714, -6.003], [2.001, 7.021, -6.003], [-4.002, 4.406, -4.002], [-2.001, 8.57, -4.002], [-4.002, 10.119, -4.002], [2.001, 2.857, -4.002], [0.0, 4.406, -4.002], [-2.001, 2.857, -4.002], [-4.002, 5.714, -2.001], [-2.001, 7.021, -2.001], [4.002, 5.714, -2.001], [-6.003, 7.021, -2.001], [0.0, 5.714, -2.001], [2.001, 7.021, -2.001], [-4.002, 4.406, 0.0], [-2.001, 8.57, 0.0], [-4.002, 10.119, 0.0], [2.001, 2.857, 0.0], [0.0, 4.406, 0.0], [-2.001, 2.857, 0.0], [-4.002, 5.714, 2.001], [-2.001, 7.021, 2.001], [4.002, 5.714, 2.001], [-6.003, 7.021, 2.001], [0.0, 5.714, 2.001], [2.001, 7.021, 2.001], [-4.002, 4.406, 4.002], [-2.001, 8.57, 4.002], [-4.002, 10.119, 4.002], [2.001, 2.857, 4.002], [0.0, 4.406, 4.002], [-2.001, 2.857, 4.002], [-4.002, 5.714, 6.003], [-2.001, 7.021, 6.003], [4.002, 5.714, 6.003], [-6.003, 7.021, 6.003], [0.0, 5.714, 6.003], [2.001, 7.021, 6.003], [-4.018, 10.063, 7.958], [0.003, 4.432, 7.969], [-3.985, 4.411, 7.987], [-2.005, 8.593, 7.986], [-6.037, 8.552, 8.002], [-1.973, 2.878, 8.03], [0.068, 5.862, 9.853], [-3.937, 11.303, 9.968], [-3.971, 5.716, 9.987], [2.165, 6.985, 9.975], [-6.031, 7.012, 9.987], [-1.998, 7.14, 10.086], [-3.473, 3.954, 11.66], [0.808, 2.575, 11.965], [-1.911, 9.153, 11.961], [-0.167, 4.957, 11.976], [1.699, 7.225, 12.483], [-3.986, 10.61, 12.488], [-2.444, 6.137, 12.594], [-4.887, 6.954, 12.793], [-1.339, 7.963, 14.386], [-6.869, 6.424, 14.411], [-3.899, 8.65, 14.428], [-0.313, 2.926, 14.504], [2.63, 5.209, 14.505], [0.071, 5.663, 14.485], [-2.885, 3.546, 14.498], [-4.266, 5.748, 14.557], [1.564, 3.542, 16.39], [-3.936, 10.512, 16.378], [0.096, 7.622, 16.372], [-5.413, 4.196, 16.366], [-5.061, 7.062, 16.398], [-2.408, 6.404, 16.367], [-1.087, 4.138, 16.422], [-1.371, 1.375, 16.47], [-6.865, 6.402, 18.28], [-2.878, 3.537, 18.322], [-3.903, 8.589, 18.294], [0.091, 5.72, 18.31], [2.631, 5.154, 18.322], [-1.366, 8.019, 18.292], [-0.211, 2.924, 18.333], [-4.224, 5.781, 18.288], [-1.38, 1.361, 20.22], [-5.373, 4.228, 20.21], [1.577, 3.542, 20.228], [-2.426, 6.399, 20.203], [-3.915, 10.497, 20.215], [0.08, 7.631, 20.223], [-5.065, 7.026, 20.198], [-1.07, 4.166, 20.227], [-6.86, 6.402, 22.121], [-2.866, 3.537, 22.132], [-3.909, 8.576, 22.115], [0.09, 5.72, 22.122], [2.626, 5.169, 22.132], [-1.366, 8.019, 22.127], [-0.221, 2.911, 22.128], [-4.214, 5.777, 22.125], [-1.378, 1.37, 24.033], [-5.371, 4.221, 24.038], [1.582, 3.525, 24.021], [-2.424, 6.392, 24.064], [-3.919, 10.496, 24.032], [0.081, 7.629, 24.044], [-5.072, 7.005, 24.021], [-1.046, 4.176, 24.046]]}}], "notes_on_the_results": {"notes": ["in its cell the two crystals have mixed, so the interface isn't abrupt: the barrier there is that of the mixed layer found, and not of the contact's own crystal and face, and the interface energy includes the heat of that reaction, as far as this thin cell and short search let it go", "the search could add or remove atoms at the chemical potentials given, as if from a reservoir, and the interface energy includes what that gained; had the two crystals been their only source, with pure elements left over or the alloy's proportions shifted, the same cells would give 1.51 J/m², or less if those elements reacted in turn"]}, "run_times": ["structure search with the learned potential PET-MAD (142 atoms): 401 s on 16 vCPUs (Intel Xeon).", "r²SCAN relaxation in our DFT code (142 atoms): 138 s on 16 vCPUs (AMD EPYC).", "r²SCAN single point in our DFT code (142 atoms): 980 s on 16 vCPUs (AMD EPYC)."]}